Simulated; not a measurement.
{"formula": "BaHfSi2O7", "space_group": "C2", "property": "orbital make-up of the electronic states", "method": {"name": "r²SCAN, with Löwdin's projections of the states", "program": "our DFT code", "known_error": "In our tests on 61 crystals, our DFT code and VASP agreed within 0.05 eV on a centre and 1 point on a share nine times in ten, but another choice of orbitals often changes a share by 10 to 60% of itself, and typically moves a centre by 0.1 eV, or by 0.3 for an early metal's d and 0.7 for a metal's p."}, "notes": ["Our DFT code projects the states on free atoms' orbitals, made orthogonal by Löwdin's method, and our own script averages over energy, so counts and shares are approximate.", "A shell's centre is the mean energy of the middle 80% of its filled states, over all its element's atoms, and its marks are the means around their 10% and 90% points. Its count includes its share of the bonds, so a formally empty shell has one too.", "What a shell has below the lowest energy that is counted, as in the 2s bands of N, O and F, is left out, so its count can be short.", "Energies are from the valence-band top, and states are counted down to −12 eV, or −17 for Ba 5p. A shell may have gaps between its marks, so its centre is a mean and needn't be a level. Weight in a distant band can pull a mark far out, and the centre too.", "The shares of the highest filled and the lowest empty state are means over any states that are degenerate with them. Those within 0.3 eV can differ, since a flatter band nearby can outweigh that state.", "The rest of the states lies in shells that aren't named, such as most elements' outer s, or in no orbital, as between the atoms. Most metals' empty p shells aren't projected on, so their neighbours' counts and shares take in part of that weight.", "The empty d shell of Ba is projected on for the shares, and not for the counts.", "The d shell of Ba is wide enough to take in part of the neighbours' states, so its weight in the filled states can be too high.", "These states are calculated without spin–orbit coupling, which would split Ba 5p and Hf 5d.", "The remaining notes are on the crystal's structure and ground state.", "The gap in r²SCAN is typically 20 to 30% too narrow, by our tests."], "values": {"filled_shells": {"Ba 5p": {"electrons_per_atom": 5.9, "centre_eV": -9.82, "lower_mark_eV": -10.0, "upper_mark_eV": -7.0}, "Hf 5d": {"electrons_per_atom": 1.7, "centre_eV": -3.31, "lower_mark_eV": -5.7, "upper_mark_eV": -1.3}, "Si 3p": {"electrons_per_atom": 0.9, "centre_eV": -4.1, "lower_mark_eV": -6.4, "upper_mark_eV": -1.8}, "O 2p": {"electrons_per_atom": 5.1, "centre_eV": -2.42, "lower_mark_eV": -5.6, "upper_mark_eV": -0.4}}, "shares_within_0.3_eV_of_the_valence_band_top_percent": {"O 2p": 95, "Ba 5d": 1, "Hf 5d": 1, "Si 3p": 1, "the rest": 3}, "shares_within_0.3_eV_of_the_conduction_band_bottom_percent": {"Hf 5d": 66, "Ba 5d": 13, "O 2p": 9, "Si 3p": 4, "the rest": 8}, "shares_of_the_highest_filled_state_percent": {"O 2p": 94, "Ba 5d": 1, "the rest": 5}, "shares_of_the_lowest_empty_state_percent": {"Hf 5d": 64, "Ba 5d": 19, "O 2p": 8, "Si 3p": 2, "the rest": 7}}, "structure": {"cell": {"a": 7.177, "b": 8.806, "c": 4.706, "beta": 99.01}, "sites": [["Ba", "2a", 0, 0, 0], ["Hf", "2a", 0, 0.5934, 0], ["Si", "4c", 0.2068, 0.27, 0.4304], ["O", "2b", 0, 0.202, 0.5], ["O", "4c", 0.1473, 0.7687, 0.2733], ["O", "4c", 0.1626, 0.4291, 0.2522], ["O", "4c", 0.211, 0.6444, 0.7728]], "relaxed_in": "r²SCAN", "starting_structure": "a calculated one from the Alexandria database"}, "ground_state": {"method": "r²SCAN", "program": "our DFT code", "energy_above_hull_meV_per_atom": 80, "magnetic_order": "none"}, "notes_on_the_results": {"notes": ["The highest energy at which Ba 5p holds most of the states is −9.64 eV, and the next band begins 1.95 eV above that."]}, "run_times": {"this_property": ["Our DFT code, r²SCAN single point with density of states, 2 runs (11 atoms, 150 k-points, 1,200-point k-mesh for the density of states): 30 to 31 s each on 16 vCPUs (AMD EPYC).", "Of these, the runs added for the analysis of the shells (methods run: r²SCAN) used 8.3 vCPU-minutes.", "Of these, the runs added for the analysis of the band edges (methods run: r²SCAN) used 8.0 vCPU-minutes.", "A calculation may also rest on runs that weren't added for it."]}}